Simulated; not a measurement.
{"formula": "FrCr(CO3)2", "space_group": "R-3", "property": "refractive index and optical absorption", "method": {"name": "r²SCAN+U by independent particles, moved to HSE06's gap, without excitons, local fields, phonons or spin–orbit coupling", "program": "our DFT code", "known_error": "We have no test on magnets, and in our tests on 54 other crystals with direct gaps over 1.2 eV, it missed the refractive index measured below the gap by 3% on average."}, "notes": ["In a magnet one shift for all transitions is crude, and those within an ion's own shell, which colour many such crystals, are missing.", "The onsets share the error of HSE06's gap. In our tests on 44 magnetic insulators of 3d metals, HSE06 missed the measured gap, mostly an edge of absorption, by 0.7 eV on average, and was usually too wide.", "Coordinates of k are in the reciprocal axes of the conventional cell.", "The remaining notes are on the crystal's structure and ground state.", "Nearly all the compounds of Fr from which the hull is built are copies of like elements' compounds, so a missing competing phase is likelier than usual.", "In our tests on oxides, the gap in r²SCAN with a U missed measured ones by 0.5 eV on average, and was about as often too wide as too narrow.", "r²SCAN+U can choose the wrong magnetic order, or give one to a crystal that really has none."], "caution": "The crystal's structure or ground state is in some doubt; see the notes after the results.", "values": {"refractive_index_at_long_wavelengths": 1.73, "electronic_permittivity": 3.0, "refractive_index_at_589_nm": 1.76, "refractive_index_at_589_nm_by_polarisation": {"across c": 1.83, "along c": 1.62}, "birefringence_at_long_wavelengths": 0.191, "birefringence_at_589_nm": 0.208, "abbe_number": 37, "onset_of_direct_absorption_at_1_per_μm_eV": 4.75, "onset_above_band_gap_eV": 0.1, "onset_of_direct_absorption_at_10_per_μm_eV": 4.82, "direct_absorption_at_589_nm_per_μm": 0, "efficiency_of_an_ideal_solar_cell_0.5_μm_thick_by_direct_absorption_percent": 0.0}, "structure": {"cell": {"a": 4.805, "c": 21.226}, "sites": [["Fr", "3a", 0, 0, 0], ["Cr", "3b", 0, 0, 0.5], ["C", "6c", 0, 0, 0.2178], ["O", "18f", 0.0443, 0.4287, 0.8867]], "relaxed_in": "r²SCAN+U (U = 1 eV on Cr)", "starting_structure": "a guess, made by putting other elements into another crystal's structure, with its cell estimated from like compounds, by learned potentials and a fit to DFT's volumes"}, "ground_state": {"method": "r²SCAN+U", "program": "our DFT code", "energy_above_hull_meV_per_atom": 0, "magnetic_order": "ferromagnetic", "kind_of_order_is_decided_in_this_method": false}, "repeats": [{"of": "an absorption spectrum", "report": ["Optical spectrum by independent particles, in VASP with r²SCAN+U, on the structure that r²SCAN+U relaxed in our DFT code, without excitons, local fields, phonons or spin–orbit coupling. It takes from our DFT code what the highest bands add to ε₁. VASP's own direct gap at our DFT code's k-point is 3.33 eV, against 3.25 in our DFT code. VASP's spectrum is moved to the first run's gaps in HSE06, which weren't repeated here.", "It gives: photon energy at which absorption reaches 1 per μm, 4.75 eV; height of the onset of absorption above the band gap, 0.10 eV; absorption coefficient at 589 nm, 0.00 per μm; spread of the onset of absorption between polarisations, 0.04 eV; refractive index at 589 nm, 1.76; birefringence at 589 nm, 0.206; electronic permittivity by independent particles, 3.01; Abbe number, 37.5; long-wave birefringence by independent particles, 0.190; limiting solar efficiency of a film 500 nm thick, 0.0%.", "Its Kane energy, 0.00 eV, doesn't describe the edge, since other k-points absorb strongly just above the gap."]}], "notes_on_the_results": {"notes": ["Every transition is moved up by 1.48 eV, which makes the least direct gap 4.73 eV, as in HSE06. The band gap in HSE06 is 4.65 eV, and without phonons nothing is absorbed between the two.", "The transition across r²SCAN+U's least direct gap, at the zone-boundary point k = (0.5, 0, 0.5), is forbidden or nearly so: its Kane energy 2|p|²/m is under 0.01 eV. The first transition at that point whose mean Kane energy is 1 eV or more lies 1.77 eV higher. But absorption is strong just above that gap, so the transition across the least direct gap doesn't describe the edge.", "The polarisations' onsets lie close together: their spread, from where one reaches 1 per μm to where all do, is 0.03 eV.", "Up to 12 eV, the mean ε₂, smoothed by 0.1 eV, has peaks of 1.2 at 5.1 eV, 3.0 at 7.8 eV and 1.7 at 9.6 eV.", "The remaining notes are on the crystal's structure and ground state.", "The magnetic order is undecided, since the lowest states are too close to rank with confidence."]}, "run_times": {"this_property": ["Our DFT code, HSE06 single point with band energies (10 atoms, 49 k-points, bands at 4 k-points, spin-polarised): 24 s on 16 vCPUs (AMD EPYC).", "Our DFT code, r²SCAN+U single point with independent-particle optics, 2 runs (10 atoms, 338 k-points, spin-polarised): 25 s (1 k-point for the optics, 22 empty bands) and 4.3 min (36 empty bands, k·p interpolation between the k-points) on 16 vCPUs.", "Together these used 82 vCPU-minutes."]}}